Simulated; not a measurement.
{"formula": "CdSe", "space_group": "P6_3mc", "property": "the optical frequencies, with the atoms that move in each", "method": {"name": "lattice dynamics at Γ, starting from the crystal as relaxed in r²SCAN+rVV10", "program": "our DFT code", "run_in": "r²SCAN+rVV10", "as_run": ["Our DFT code calculated the vibrations at Γ from displacements in r²SCAN+rVV10, for the relaxed crystal."], "in_general": "The harmonic frequencies at the zone centre of the primitive cell are calculated in the ground state's own method and magnetic order, for a metal or an insulator. They leave out the longitudinal shift, anharmonicity and the rest of the zone, so they can't show that a crystal is stable. Against 15 or more crystals' measurements, r²SCAN's and HSE06's highest frequency was typically 2 or 3% off, more if soft. Our DFT code gives the force constants, or VASP the forces on displaced atoms, from which our own scripts take them. The scripts impose the crystal's symmetry and the acoustic sum rule, and find the modes."}, "notes": ["Our DFT code calculated the vibrations at Γ from displacements in r²SCAN+rVV10, for the relaxed crystal."], "values": {"lowest_optical_vibration_at_Γ_in_cm⁻¹": 32, "highest_vibration_at_Γ_without_the_longitudinal_shift_in_cm⁻¹": 188}, "structure": {"cell": {"a": 4.317, "c": 7.041}, "sites": [["Cd", "2b", "1/3", "2/3", 0], ["Se", "2b", "1/3", "2/3", 0.3759]], "relaxed_in": "r²SCAN+rVV10", "starting_structure": "a measured one from the Crystallography Open Database"}, "notes_on_the_results": {"notes": ["Optical vibrations at Γ in cm⁻¹, each with the element that has the largest share of its kinetic energy: 32 (×2, 65% Cd), 123 (85% Cd), 165 (59% Se), 170 (×2, 59% Se), 173 (×2, 65% Se), 188 (85% Se). In a polar crystal these are the transverse frequencies.", "Each element's frequency in cm⁻¹, if one of its atoms moved in every primitive cell, all in step, with the other atoms held, as a root mean square over sites and directions: Cd 112 and Se 143. The root mean square of all the frequencies at Γ, with the three acoustic ones as zero, is 128 cm⁻¹."]}, "run_times": {"this_calculation": ["Our DFT code, r²SCAN+rVV10 finite-difference Γ-point phonons with their ground state, 2 runs (4 atoms): 1.7 min (1,008 k-points) and 2.6 min (245 k-points) on 16 vCPUs (Intel Xeon)."]}}